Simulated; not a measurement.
{"formula": "ErO(OH)", "space_group": "P2_1/m", "property": "orbital make-up of the electronic states", "method": {"name": "r²SCAN, with Löwdin's projections of the states", "program": "our DFT code", "known_error": "In our tests on 61 crystals, our DFT code and VASP agreed within 0.05 eV on a centre and 1 point on a share nine times in ten, but another choice of orbitals often changes a share by 10 to 60% of itself, and typically moves a centre by 0.1 eV, or by 0.3 for an early metal's d and 0.7 for a metal's p."}, "notes": ["Our DFT code projects the states on free atoms' orbitals, made orthogonal by Löwdin's method, and our own script averages over energy, so counts and shares are approximate.", "A shell's centre is the mean energy of the middle 80% of its filled states, over all its element's atoms, and its marks are the means around their 10% and 90% points. Its count includes its share of the bonds, so a formally empty shell has one too.", "What a shell has below the lowest energy that is counted, as in the 2s bands of N, O and F, is left out, so its count can be short.", "Energies are from the valence-band top, and states are counted down to −12 eV. A shell may have gaps between its marks, so its centre is a mean and needn't be a level. Weight in a distant band can pull a mark far out, and the centre too.", "The shares of the highest filled and the lowest empty state are means over any states that are degenerate with them. Those within 0.3 eV can differ, since a flatter band nearby can outweigh that state.", "The d shell of Er is wide enough to take in part of the neighbours' states, so its weight in the filled states can be too high.", "The remaining notes are on the crystal's structure and ground state.", "Er is calculated as trivalent, with its 4f electrons held in the core, so their moment and levels are left out. Its PAW file is pslibrary's, regenerated with an added f projector that was set by agreement with VASP.", "The gap in r²SCAN is usually too narrow, but the 4f levels that are left out, above all Pr's and Tb's, can really lie inside a wide gap, and make the real one narrower still."], "caution": "Some of these results are doubtful; see the notes after them.", "values": {"filled_shells": {"Er 5d": {"electrons_per_atom": 1.2, "centre_eV": -2.41, "lower_mark_eV": -4.8, "upper_mark_eV": -1.1}, "O 2p": {"electrons_per_atom": 4.9, "centre_eV": -2.18, "lower_mark_eV": -5.3, "upper_mark_eV": -0.6}, "H 1s": {"electrons_per_atom": 0.3, "centre_eV": -5.93, "lower_mark_eV": -6.5, "upper_mark_eV": -4.4}}, "shares_within_0.3_eV_of_the_valence_band_top_percent": {"O 2p": 94, "Er 5d": 4, "the rest": 3}, "shares_within_0.3_eV_of_the_conduction_band_bottom_percent": {"H 1s": 19, "O 2p": 6, "Er 5d": 4, "the rest": 71}, "shares_of_the_highest_filled_state_percent": {"O 2p": 95, "Er 5d": 3, "the rest": 2}, "shares_of_the_lowest_empty_state_percent": {"H 1s": 19, "O 2p": 3, "Er 5d": 1, "the rest": 76}}, "structure": {"cell": {"a": 4.26, "b": 3.579, "c": 5.88, "beta": 109.17}, "sites": [["Er", "2e", 0.1671, 0.25, 0.3112], ["O", "2e", 0.7332, 0.25, 0.4478], ["O", "2e", 0.7504, 0.25, 0.9378], ["H", "2e", 0.5176, 0.25, 0.9195]], "relaxed_in": "r²SCAN", "starting_structure": "a calculated one from the Materials Project"}, "ground_state": {"method": "r²SCAN", "program": "our DFT code", "energy_above_hull_meV_per_atom": 0, "magnetic_order_without_4f_moments": "none"}, "notes_on_the_results": {"notes": ["The rest of the states lies in shells that aren't named, such as most elements' outer s, or in no orbital, as between the atoms. At the conduction-band bottom it is so large that the named shells are a poor description. Most metals' empty p shells aren't projected on, so their neighbours' counts and shares take in part of that weight."]}, "run_times": {"this_property": ["Our DFT code, r²SCAN single point with density of states (8 atoms, 210 k-points, 2,240-point k-mesh for the density of states): 12 s on 16 vCPUs (AMD EPYC)."]}}